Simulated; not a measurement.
{"title": "the dangling bond of (*Si)₂(*SiCl)Si• taking F from CH₃F, on Si(100)-(2×1), with one Cl on each dimer atom", "sort": "a dangling bond's halogenation", "process": "chemical etching, by neutral molecules or atoms in a vacuum, with no ions, light or solvent", "equation": "(*Si)₂(*SiCl)Si• + CH₃F(g) → (*Si)₂(*SiCl)SiF + CH₃(g)", "notation": "A star marks an atom that is bound to the rest of the solid, a dot a dangling bond, and (g) one molecule or atom in the gas.", "surface": "Si(100)-(2×1), with one Cl on each dimer atom. On the reacting Si atom, Cl was taken off, which leaves a dangling bond.", "molecules": ["CH₃F, fluoromethane"], "series": [{"series": "A dangling bond takes a halogen from a molecule (the surface: Si(100)-(2×1), with one Cl on each dimer atom; the site: 1; the atom's end groups: none; the atom's bonds to the solid: 3)", "what_changes": "the etchant", "here": "CH₃F"}, {"series": "A dangling bond takes a halogen from a molecule (the etchant: CH₃F; the atom's end groups: none; the atom's bonds to the solid: 3)", "what_changes": "the surface and its site", "here": "Si(100)-(2×1), with one Cl on each dimer atom; site 1; (*Si)₂(*SiCl)Si"}], "method": {"slab": "The slab was cut from the bulk crystal, with 7 atomic layers and an H-capped back. The lowest 2 layers and their H are held. For this record DFT relaxed all but the 32 held atoms of the slab's 79 (Si₅₆H₁₆Cl₇), in a periodic cell of 10.87 by 10.87 Å at 90° (1.18 nm²) that is 27.5 Å high. The cell's sides and the held atoms' places were set beforehand, with our DFT code, another plane-wave PAW code.", "dft": "Plane-wave PAW DFT in VASP 6.6.1, with a cutoff of 500 eV, a 2×2 mesh of k-points shifted from Γ by 0.5 and 0.5 of a step, Gaussian smearing of 0.01 eV and a dipole correction. Each gas is one molecule in a box, at the same cutoff. The PAW datasets are VASP's C_GW_new, Cl_h, F_GW_new, H_GW and Si, whose projectors are applied in real space on slabs. Structures were converged on r²SCAN+rVV10's own forces, to 0.03 eV/Å unless a doubt says otherwise, by our optimiser, in which a learned potential only chooses the next point. Each energy is then a single point from a fresh start, with its total moment held at a whole number. Where a closed shell on a slab had orbitals that polarise easily, or a narrow gap, a start with opposed moments was tried too, and a triplet if that won, if the gap was narrow or, in r²SCAN+rVV10, if one atom had filled and empty levels close together. A molecule with a small gap was tried at other total moments. Other methods began from r²SCAN+rVV10's moments, and on a slab kept an open shell's total. The lowest state is given, and that search can miss a lower one. The values in HSE06-D3(BJ), rev-vdW-DF2 and RPBE are such single points on r²SCAN+rVV10's structures, and not those methods' own minima or saddles. RPBE has no dispersion term, so can put a state that dispersion binds, as it does a large adsorbed molecule, far too high. Short launches in RPBE start each run, seed its spins, and print the charges of r²SCAN+rVV10's orbitals, which they then hold still. Their energies and forces, of which VASP can warn, aren't used. HSE06's exact exchange is on VASP's coarser grid (PRECFOCK = Fast), which by an estimate puts about 1% of such cases off by 0.02 to 0.05 eV, or over 10% of a small value.", "search": "Paths were searched with the potential PET-MAD (PET-MAD-S 1.6, learned from r²SCAN without spin), with D3(BJ) added. From 1 choice of reacting atoms it relaxed 110 poses with the bonds half made, tried to climb from 16 of them to saddles, and drove the bonds from 10 other starts, and found 23 paths, repeats included. 3 of the lowest paths were then tried in DFT. The record gives one that runs downhill from the gas if there is one, and otherwise the lowest, preferring those without side reactions. Each saddle has a negative curvature in DFT, and was followed down on both sides. A lower path, or another reaction altogether, may exist. Any barrier between the gas and the path's start wasn't searched for in DFT. Beside those counts, a second search from 33 new starts, with another learned potential, offered DFT two further paths. The path that is given came from it. The lowest product was also sought by a second search, from new starts.", "clusters": "A value “on a cluster” is the slab's in HSE06-D3(BJ), plus the named method's less HSE06-D3(BJ)'s on CH12FSi4, which is cut from each structure around the reacting atoms, with H on its 9 cut bonds. A gas is its own cluster. Those runs are PySCF's, all-electron and scalar-relativistic (X2C), with density fitting and no counterpoise correction. The functionals are in x2c-TZVPPall with added diffuse functions, and the VV10 and rVV10 terms are evaluated on densities that were converged without them. CCSD(T) is on restricted Hartree–Fock orbitals in x2c-TZVPPall, with a frozen core, and without the empty natural orbitals that MP2 and HSE06 hardly fill. MP2 adds those orbitals and the step to x2c-QZVPPall with diffuse functions, without extrapolating. Whatever the cluster leaves out, such as most of a molecule's binding by dispersion, stays the hybrid's. As a test of the cut, the change from r²SCAN+rVV10 to HSE06-D3(BJ) in the reaction energy differs by 0.09 eV between cluster and slab, or 9% of that value. In six steps of deposition, ωB97M-V's values on a cluster lay a mean 0.07 eV (6%) from its values on the whole slab in our DFT code, mostly binding more, and 0.19 eV (25%) for one adsorption.", "zero_point_terms": "They are harmonic, from the vibrations of 9 atoms at and around the reacting bonds, with all the others held. DFT's are from central differences of 0.03 Å, which soften the turning of an X–H, so that a free H₂'s or HF's reads up to about 200i cm⁻¹. "}, "known_errors": ["For five abstractions of H from silanes and germane by H or Br atoms in the gas, whose measured activation energies are 0.03 to 0.22 eV, r²SCAN+rVV10 and HSE06-D3(BJ) gave no barrier, and CCSD(T) on r²SCAN+rVV10's paths was 67% too low, so all missed our mark. These checks, and any counts of repeated searches, are from calculations in our DFT code, another code. The quickest 26 of 28 steps that were searched afresh in both codes had the same sort of outcome, though in one a search found only a part of the path. Their r²SCAN+rVV10 barriers and other energies differed by a mean 0.018 eV (under 2%), and by at most 0.05 eV but for two reaction energies (0.13 and 0.28 eV), whose searches probably found different products. The other 2 weren't compared.", "In a random 44 steps with a whole barrier, a harder search from another seed moved that by a mean 0.04 eV (3%), and lowered no highest saddle by over 0.05 eV, but in two it found only a barrier 0.3 or 0.5 eV (5 or 48%) higher. Of eight with a partial or stray path, it lowered one by 1.05 eV (75% of those barriers' mean). Of 11 with no barrier, it gave a saddle in one. ", "Energies are electronic ones, extrapolated to no smearing, with no zero-point, thermal or entropy terms and no spin–orbit coupling. They hold for this slab and coverage, and the slab's size wasn't varied for this case."], "doubts": ["Semilocal DFT spreads an unpaired electron too widely, which usually lowers a radical's barriers, and can remove them."], "reacting_bonds": {"mechanism_searched": "The reacting Si atom takes F from the molecule, whose rest leaves as a radical. Its taking H instead wasn't searched, and may be easier.", "site_and_mechanism": "directly", "bonds_to_form": ["Si49–F84"], "bonds_to_break": ["F84–C80"]}, "outcome": "One saddle was found on the path.", "values": [{"quantity": "barrier", "definition": "The energy of the saddle less that of the path's start.", "eV": {"r²SCAN+rVV10": 0.51, "CCSD(T) on a cluster": null, "HSE06-D3(BJ)": 0.75, "rev-vdW-DF2": 0.41, "RPBE": 0.65, "ωB97M-V on a cluster": null}, "agreement": "The slab's 3 methods with dispersion span 0.34 eV, or 67% of r²SCAN+rVV10's value.", "zero_point_term_to_add_eV": {"r²SCAN+rVV10": -0.06}}, {"quantity": "saddle's energy from the gas", "definition": "The energy of the saddle less that of the reactants apart. It's negative where the saddle lies below the gas's level.", "eV": {"r²SCAN+rVV10": 0.31, "CCSD(T) on a cluster": null, "HSE06-D3(BJ)": 0.55, "rev-vdW-DF2": 0.2, "RPBE": 0.69, "ωB97M-V on a cluster": null}, "agreement": "The slab's 3 methods with dispersion agree on the sign, and span 0.35 eV, or 113% of r²SCAN+rVV10's value. RPBE, without dispersion, has the same sign as r²SCAN+rVV10.", "zero_point_term_to_add_eV": {"r²SCAN+rVV10": -0.04}}, {"quantity": "reverse barrier", "definition": "The energy of the saddle less that of the path's end.", "eV": {"r²SCAN+rVV10": 1.39, "CCSD(T) on a cluster": null, "HSE06-D3(BJ)": 1.39, "rev-vdW-DF2": 1.01, "RPBE": 1.31, "ωB97M-V on a cluster": null}, "agreement": "The slab's 3 methods with dispersion span 0.38 eV, or 27% of r²SCAN+rVV10's value.", "zero_point_term_to_add_eV": {"r²SCAN+rVV10": 0.11}}, {"quantity": "largest rise", "definition": "Each method's own largest rise from one state to a later one, between the reactants and the products, among the states that it calculated. In r²SCAN+rVV10 it's from the path's start to the saddle.", "eV": {"r²SCAN+rVV10": 0.51, "CCSD(T) on a cluster": null, "HSE06-D3(BJ)": 0.75, "rev-vdW-DF2": 0.41, "RPBE": 0.69, "ωB97M-V on a cluster": null}, "agreement": "The slab's 3 methods with dispersion span 0.34 eV, or 67% of r²SCAN+rVV10's value.", "zero_point_term_to_add_eV": {"r²SCAN+rVV10": -0.06}}, {"quantity": "adsorption energy", "definition": "The energy of the path's start less that of the reactants apart. It's negative where the gas binds, before it reacts. Only places near the reacting sites were searched.", "eV": {"r²SCAN+rVV10": -0.2, "CCSD(T) on a cluster": -0.17, "HSE06-D3(BJ)": -0.2, "rev-vdW-DF2": -0.21, "RPBE": 0.04, "ωB97M-V on a cluster": -0.2}, "agreement": "The slab's 3 methods with dispersion agree on the sign, and span 0.01 eV, or 5% of r²SCAN+rVV10's value. RPBE, without dispersion, has the opposite sign to r²SCAN+rVV10.", "zero_point_term_to_add_eV": {"r²SCAN+rVV10": 0.02}}, {"quantity": "reaction energy", "definition": "The energy of the products apart less that of the reactants apart. It's negative where the step releases energy. The surface after was relaxed from this path's end, and may not be in its lowest form.", "eV": {"r²SCAN+rVV10": -0.99, "CCSD(T) on a cluster": -0.91, "HSE06-D3(BJ)": -0.73, "rev-vdW-DF2": -0.7, "RPBE": -0.69, "ωB97M-V on a cluster": -0.87}, "agreement": "The slab's 3 methods with dispersion agree on the sign, and span 0.29 eV, or 29% of r²SCAN+rVV10's value. RPBE, without dispersion, has the same sign as r²SCAN+rVV10.", "zero_point_term_to_add_eV": {"r²SCAN+rVV10": -0.18}}, {"quantity": "reaction energy before anything leaves", "definition": "The energy of the path's end less that of the reactants apart.", "eV": {"r²SCAN+rVV10": -1.08, "CCSD(T) on a cluster": -1.01, "HSE06-D3(BJ)": -0.84, "rev-vdW-DF2": -0.81, "RPBE": -0.63, "ωB97M-V on a cluster": -0.98}, "agreement": "The slab's 3 methods with dispersion agree on the sign, and span 0.27 eV, or 25% of r²SCAN+rVV10's value. RPBE, without dispersion, has the same sign as r²SCAN+rVV10.", "zero_point_term_to_add_eV": {"r²SCAN+rVV10": -0.15}}, {"quantity": "desorption energy of what leaves", "definition": "The energy of the products apart less that of the path's end. It includes the surface's relaxation afterwards, and no barrier to it was searched for.", "eV": {"r²SCAN+rVV10": 0.1, "CCSD(T) on a cluster": 0.1, "HSE06-D3(BJ)": 0.11, "rev-vdW-DF2": 0.11, "RPBE": -0.06, "ωB97M-V on a cluster": 0.1}, "agreement": "The slab's 3 methods with dispersion agree on the sign, and span 0.01 eV. RPBE, without dispersion, has the opposite sign to r²SCAN+rVV10.", "zero_point_term_to_add_eV": {"r²SCAN+rVV10": -0.03}}], "rate_constants": {"about": "log₁₀ of rates in s⁻¹ over one saddle at one site, by harmonic transition-state theory. Each takes its method's energies, and r²SCAN+rVV10's quantum vibrations of the atoms that the zero-point terms cover, with those under 50 cm⁻¹ raised to that. The spread is that of the methods with dispersion. It isn't the whole error, since tunnelling, other paths, anharmonic motion and the other atoms' entropy are left out. None is given where a barrier is too low for the theory, or from a molecule that the method binds by under 3kT. They haven't been checked against measurements, and aren't rates of growth or etching.", "tables": [{"of": "From the gas over the saddle. It's for a free site and an ideal gas at 1 Torr, and holds while adsorbed molecules mostly desorb again. None is given where they would mostly fill the site.", "rates": [{"celsius": 25, "log10_per_second": {"r²SCAN+rVV10": -2.0, "HSE06-D3(BJ)": -6.1, "rev-vdW-DF2": -0.2, "RPBE": -8.4}, "spread_in_decades": 5.9}, {"celsius": 250, "log10_per_second": {"r²SCAN+rVV10": 0.3, "HSE06-D3(BJ)": -2.0, "rev-vdW-DF2": 1.4, "RPBE": -3.3}, "spread_in_decades": 3.4}, {"celsius": 600, "log10_per_second": {"r²SCAN+rVV10": 1.9, "HSE06-D3(BJ)": 0.5, "rev-vdW-DF2": 2.5, "RPBE": -0.3}, "spread_in_decades": 2.0}]}, {"of": "From the path's start over the saddle. The molecule can desorb instead, so this doesn't rank gases by how readily they react.", "rates": [{"celsius": 25, "log10_per_second": {"r²SCAN+rVV10": 4.2, "HSE06-D3(BJ)": 0.2, "rev-vdW-DF2": 5.8, "RPBE": null}, "spread_in_decades": 5.6}, {"celsius": 250, "log10_per_second": {"r²SCAN+rVV10": 7.6, "HSE06-D3(BJ)": 5.3, "rev-vdW-DF2": 8.5, "RPBE": null}, "spread_in_decades": 3.2}]}, {"of": "Backwards from the path's end over the saddle. The molecule can desorb instead, so this doesn't rank gases by how readily they react.", "rates": [{"celsius": 25, "log10_per_second": {"r²SCAN+rVV10": null, "HSE06-D3(BJ)": -13.3, "rev-vdW-DF2": null, "RPBE": null}}]}]}, "notes": ["A separate search over sites and conformers found no product of this equation alone that lies more than 0.05 eV below this path's.", "CCSD(T) on a cluster gave no energy for the saddle. A closed shell or a doublet on the cluster can't stand for the slab's spin.", "ωB97M-V on a cluster gave no energy for the saddle. A closed shell or a doublet on the cluster can't stand for the slab's spin.", "HSE06-D3(BJ)'s values, and any that build on them, are less sure for the saddle, where r²SCAN+rVV10's gap is under 0.3 eV, since exact exchange on so few k-points can open a false gap."], "states": {"about": "All of these are r²SCAN+rVV10's, unless a key names another method. An atom's number is its place in the cell, and a bonded neighbour is any atom within about 1.3 times the sum of the covalent radii, which at a saddle can be a mere contact. Energies count from the surface before the step, with any arriving gas far away. An imaginary wavenumber is from DFT's curvature along a direction that the optimiser's model gave, so its size is roughly a lower limit. Stiff vibrations are the harmonic ones above 1300 cm⁻¹, of the atoms around the reacting bonds alone. An atom's moment is that within its Voronoi cell. A slab's gap and edges are those of the whole thin slab at its k-points, surface states and underside included, so they aren't the material's own. Those points omit Γ, so they can overstate even the slab's gap, and serve only to compare states. Where a molecule has no bound empty level, its LUMO is a state of its box. The dipole is the whole cell's, and is positive where its positive end is on top. Bader's charges are left out where their basins were doubtful, and on a slab with covalent bonds between like atoms, where their signs can mislead. Hirshfeld's are on another scale, and are usually several times smaller. ", "in_order": [{"state": "the surface before the step", "is": "a minimum", "bonded_neighbours_Å": {"Si49": "Si48 2.34, Si41 2.34, Si52 2.40"}, "hirshfeld_charges_e": {"Si49": 0.04}, "moments_muB": {"cell": 1.0, "Si49": 0.67}, "gap_eV": {"r²SCAN+rVV10": 1.12, "HSE06-D3(BJ)": 1.48}, "band_edges_from_the_vacuum_eV": {"r²SCAN+rVV10": {"highest_filled": -6.07, "lowest_empty": -4.94}, "HSE06-D3(BJ)": {"highest_filled": -6.32, "lowest_empty": -4.84}}, "dipole_e_Å": -0.61}, {"state": "the arriving gas", "is": "a molecule of CH₃F", "lengths_Å": {"F84–C80": 1.39}, "stiff_vibrations_per_cm": [1467, 1481, 1483, 3018, 3108, 3110], "bonded_neighbours_Å": {"C80": "H83 1.09, H81 1.09, H82 1.09, F84 1.39", "F84": "C80 1.39"}, "hirshfeld_charges_e": {"C80": 0.0, "F84": -0.14}, "homo_lumo_gap_eV": {"r²SCAN+rVV10": 8.3, "HSE06-D3(BJ)": 9.04}}, {"state": "the path's start", "is": "a minimum", "energy_eV": -0.2, "lengths_Å": {"Si49–F84": 2.96, "F84–C80": 1.4}, "stiff_vibrations_per_cm": [1465, 1476, 1477, 3026, 3122, 3124], "bonded_neighbours_Å": {"Si49": "Si48 2.33, Si41 2.34, Si52 2.39", "C80": "H82 1.09, H81 1.09, H83 1.09, F84 1.40", "F84": "C80 1.40"}, "hirshfeld_charges_e": {"Si49": 0.05, "C80": -0.01, "F84": -0.13}, "moments_muB": {"cell": 1.0, "Si49": 0.6}, "gap_eV": {"r²SCAN+rVV10": 1.02, "HSE06-D3(BJ)": 1.37}, "dipole_e_Å": -0.33}, {"state": "the saddle", "is": "a saddle", "energy_eV": 0.31, "lengths_Å": {"Si49–F84": 1.85, "F84–C80": 1.67}, "angles_deg": {"C80–F84–Si49": 139}, "imaginary_wavenumber_per_cm": 681, "stiff_vibrations_per_cm": [1413, 1421, 3092, 3260, 3269], "bonded_neighbours_Å": {"Si49": "F84 1.85, Si41 2.31, Si48 2.32, Si52 2.37", "C80": "H81 1.08, H82 1.08, H83 1.08, F84 1.67", "F84": "C80 1.67, Si49 1.85"}, "hirshfeld_charges_e": {"Si49": 0.1, "C80": 0.02, "F84": -0.07}, "moments_muB": {"cell": 1.0, "Si49": 0.23, "C80": 0.15}, "gap_eV": {"r²SCAN+rVV10": 0.06, "HSE06-D3(BJ)": 0.22}, "dipole_e_Å": -0.13}, {"state": "the path's end", "is": "a minimum", "energy_eV": -1.08, "lengths_Å": {"Si49–F84": 1.6, "F84–C80": 3.22}, "stiff_vibrations_per_cm": [1388, 1389, 3100, 3284, 3288], "bonded_neighbours_Å": {"Si49": "F84 1.60, Si41 2.35, Si48 2.36, Si52 2.42", "C80": "H81 1.08, H82 1.08, H83 1.08", "F84": "Si49 1.60"}, "hirshfeld_charges_e": {"Si49": 0.19, "C80": -0.13, "F84": -0.18}, "moments_muB": {"cell": 1.0, "C80": 0.72}, "gap_eV": {"r²SCAN+rVV10": 0.99, "HSE06-D3(BJ)": 1.63}, "dipole_e_Å": -0.7}, {"state": "the surface after the step", "is": "a minimum", "lengths_Å": {"Si49–F84": 1.6}, "bonded_neighbours_Å": {"Si49": "F84 1.60, Si41 2.35, Si48 2.35, Si52 2.42", "F84": "Si49 1.60"}, "hirshfeld_charges_e": {"Si49": 0.18, "F84": -0.19}, "gap_eV": {"r²SCAN+rVV10": 1.5, "HSE06-D3(BJ)": 1.95}, "band_edges_from_the_vacuum_eV": {"r²SCAN+rVV10": {"highest_filled": -6.27, "lowest_empty": -4.77}, "HSE06-D3(BJ)": {"highest_filled": -6.61, "lowest_empty": -4.66}}, "dipole_e_Å": -0.68}, {"state": "the leaving gas", "is": "a molecule of CH₃", "stiff_vibrations_per_cm": [1394, 1396, 3105, 3289, 3291], "bonded_neighbours_Å": {"C80": "H83 1.08, H82 1.08, H81 1.08"}, "hirshfeld_charges_e": {"C80": -0.12}, "moments_muB": {"molecule": 1.0, "C80": 0.74}, "homo_lumo_gap_eV": {"r²SCAN+rVV10": 3.83, "HSE06-D3(BJ)": 4.4}}]}, "structures": {"about": "Positions in Å of the reacting groups and the atoms that hold them, with the vacuum along +z. The minima and saddles are r²SCAN+rVV10's. The slab is periodic in its plane, so two bonded atoms may be printed a cell apart.", "the path's start": "Si41 4.13 6.73 13.71; Si48 1.42 4.02 13.71; Si49 3.23 4.92 14.88; Si52 4.91 3.23 14.92; C80 2.19 5.36 18.65; H81 1.12 5.52 18.80; H82 2.76 5.72 19.50; H83 2.39 4.30 18.46; F84 2.59 6.09 17.52", "the saddle": "Si41 4.15 6.74 13.69; Si48 1.41 4.02 13.71; Si49 3.25 4.92 14.80; Si52 4.92 3.24 14.90; C80 2.55 4.91 18.01; H81 1.50 5.14 18.10; H82 3.23 5.51 18.60; H83 2.80 3.87 17.89; F84 2.87 5.53 16.50", "the path's end": "Si41 4.14 6.73 13.71; Si48 1.43 4.02 13.72; Si49 3.22 4.94 14.93; Si52 4.93 3.22 14.93; C80 2.76 3.67 19.16; H81 1.82 4.20 19.15; H82 3.68 4.21 19.34; H83 2.79 2.60 18.98; F84 2.83 5.36 16.42"}, "run_times": ["search for the step's paths with the learned potential PET-MAD and D3(BJ) (84 atoms): 864 s on 16 vCPUs (AMD EPYC).", "starts for a second search with the learned potential PET-MAD and D3(BJ) (84 atoms): 219 s on 8 vCPUs (AMD EPYC).", "searches for saddles and their ends with a learned potential, and not DFT (84 atoms): 63 s on one shared H100.", "single points on a second search's paths with the learned potential PET-MAD and D3(BJ) (84 atoms): 76 s on 4 vCPUs (AMD EPYC).", "search for the lowest product with the learned potential PET-MAD and D3(BJ) (84 atoms): 105 s on 16 vCPUs (Intel Xeon).", "first guesses at the step's saddles with the learned potential PET-MAD and D3(BJ) (84 atoms): 281 s on 16 vCPUs (AMD EPYC).", "relaxations with a learned potential, and not DFT (80 atoms): 13 s on one shared H100.", "checks of the proposed structures with the learned potential PET-MAD and D3(BJ) (84 atoms): 36 s on 8 vCPUs (AMD EPYC).", "single points of a molecule or a capped cluster in HSE06-D3(BJ), ωB97M-V, r²SCAN+rVV10, in a triple-zeta basis, in PySCF, 6 runs (4 to 18 atoms): 17 to 281 s each on 8 vCPUs (AMD EPYC, Intel Xeon).", "CCSD(T) of a molecule or a capped cluster in a triple-zeta basis, with MP2 in a quadruple-zeta one, in PySCF, 3 runs (13 to 18 atoms): 127 to 971 s each on 16 vCPUs (AMD EPYC, Intel Xeon).", "CCSD(T) of a molecule or a capped cluster in a triple-zeta basis, with MP2 in a quadruple-zeta one, in PySCF, 3 runs (4 to 14 atoms): 13 to 95 s each on 8 vCPUs (AMD EPYC, Intel Xeon)."]}